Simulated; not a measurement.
{"material": "amorphous La₀.₇Zr₀.₃O₁.₆₅ on Si₃Ge", "family": "amorphous insulators on silicon, germanium and other cubic channels", "design": {"channel": "Si3Ge", "host": "La", "guest": "Zr", "share": 0.3, "nitrogen": 0}, "what": "one cell of amorphous La₀.₇Zr₀.₃O₁.₆₅", "formula": "La26Zr11O61", "method": "Quenched from the melt with the learned potential PET-MAD, which also gave the vibrations, and relaxed with its cell in r²SCAN (our DFT code). The gap with vibrations is from one snapshot, so its difference from the gap at rest is noisy. A gap is at Γ. It passes over one filled level for every 20 anions, and up to as many empty ones that are spread over fewer than ten atoms. The optical permittivity is from r²SCAN in VASP.", "check_against_measurements": {"summary": "This method failed its check, against internal photoemission from one group on 12 channels and photoemission from seven groups on silicon. Between channels, a change in the insulator's conduction edge over the channel's valence edge was 0.68 eV off (root mean square), where 0.5 was allowed and predicting no change gives 0.70. A change of insulator was 0.69 eV off for electrons, against 0.64, and 0.87 for holes, against 0.92. Without silica, both were about twice as far off as predicting no change. Against internal photoemission, the conduction edges of insulators other than silica lay 0.5 eV too low on silicon, on average, and 0.5 eV too high on germanium. Barriers for holes were 0.7 eV too high on average, and Al₂O₃'s and HfO₂'s on silicon 0.9 to 2.3 eV too high. Nine of the alloy channels weren't compared, SiGe among them. The channel's gap, which the barrier for electrons subtracts, is unchecked, as are the density, the permittivity and the bonds.", "properties": {}}, "caveats": ["By our own rule, a cell is partly crystallised if its cations' strongest Bragg peak is over half a perfect crystal's. Glassy ones have 0.15 to 0.4 of it, and some lie between.", "The hybrid's gaps of these glasses can miss those of real films by about 2 eV either way. Silica's is 9.9 eV against a measured 8.9 (Afanas'ev and Stesmans, 2000)."], "quench_ps": 13.8, "partly_crystallised": false, "density_g_cm3": 5.894, "optical_permittivity_zz": 4.271, "gap_ev": {"r2scan": 4.119, "hse06": 5.15, "dielectric_dependent_pbe0": 5.756, "dielectric_dependent_pbe0_with_vibrations": 5.395}, "cations": {"La": {"anions_around": 6.769, "median_bond_angstrom": 2.482}, "Zr": {"anions_around": 5.818, "median_bond_angstrom": 2.118}}, "largest_force_left_ev_angstrom": 0.03, "structure_from_learned_potential": {"lattice_angstrom": [[11.597, 0.0, 0.0], [0.0, 11.597, 0.0], [0.0, 0.0, 11.597]], "sites_fractional": [["O", 0.032, 0.2916, 0.6815], ["Zr", 0.7898, 0.1217, 0.6162], ["O", 0.7419, 0.9659, 0.1701], ["O", 0.9144, 0.7772, 0.1171], ["La", 0.6522, 0.4457, 0.1621], ["Zr", 0.9025, 0.4069, 0.6688], ["O", 0.9072, 0.1325, 0.4906], ["La", 0.54, 0.9774, 0.886], ["O", 0.2238, 0.2255, 0.154], ["O", 0.4431, 0.3817, 0.2136], ["La", 0.7143, 0.7532, 0.0791], ["O", 0.2955, 0.3896, 0.9504], ["O", 0.9334, 0.0674, 0.7201], ["O", 0.806, 0.2592, 0.9658], ["O", 0.2418, 0.4484, 0.5586], ["La", 0.278, 0.263, 0.3596], ["La", 0.1193, 0.7593, 0.0231], ["La", 0.1396, 0.8031, 0.3404], ["O", 0.9542, 0.4327, 0.2487], ["La", 0.6452, 0.6623, 0.7546], ["O", 0.6401, 0.8431, 0.3946], ["O", 0.778, 0.9464, 0.5919], ["Zr", 0.6626, 0.2616, 0.8517], ["La", 0.8828, 0.2598, 0.3461], ["O", 0.8799, 0.4191, 0.5049], ["O", 0.7072, 0.2452, 0.2083], ["O", 0.2578, 0.6016, 0.7441], ["O", 0.5455, 0.8721, 0.0689], ["O", 0.0377, 0.5811, 0.0754], ["Zr", 0.4134, 0.753, 0.0676], ["Zr", 0.9238, 0.9451, 0.1851], ["O", 0.5332, 0.3316, 0.753], ["La", 0.0792, 0.4799, 0.4401], ["O", 0.284, 0.634, 0.1104], ["O", 0.433, 0.1232, 0.2219], ["O", 0.3642, 0.078, 0.9532], ["O", 0.9586, 0.7725, 0.6301], ["O", 0.1565, 0.9518, 0.4482], ["O", 0.7847, 0.7167, 0.8948], ["Zr", 0.2469, 0.0063, 0.8349], ["La", 0.308, 0.9072, 0.5591], ["La", 0.9097, 0.5584, 0.9076], ["La", 0.0877, 0.1212, 0.568], ["O", 0.3797, 0.5871, 0.3964], ["O", 0.3598, 0.8556, 0.2208], ["O", 0.6514, 0.8583, 0.7712], ["Zr", 0.3618, 0.5337, 0.2365], ["O", 0.1817, 0.8792, 0.7209], ["La", 0.1797, 0.3971, 0.7606], ["La", 0.4397, 0.4953, 0.8638], ["O", 0.2209, 0.1558, 0.7543], ["O", 0.7727, 0.4964, 0.7562], ["O", 0.8477, 0.0182, 0.9599], ["O", 0.5713, 0.3807, 0.977], ["O", 0.0269, 0.7307, 0.8553], ["O", 0.6326, 0.4446, 0.3692], ["O", 0.6322, 0.1133, 0.7419], ["La", 0.4207, 0.2503, 0.0512], ["La", 0.6312, 0.4159, 0.5704], ["O", 0.6961, 0.6592, 0.5604], ["O", 0.026, 0.534, 0.6977], ["O", 0.5026, 0.0478, 0.4678], ["La", 0.5803, 0.6526, 0.3937], ["O", 0.2112, 0.453, 0.2779], ["O", 0.5139, 0.6289, 0.183], ["Zr", 0.7636, 0.1287, 0.0788], ["O", 0.4614, 0.3144, 0.4987], ["La", 0.426, 0.1828, 0.6443], ["Zr", 0.105, 0.7115, 0.6961], ["O", 0.0015, 0.6545, 0.3557], ["O", 0.9198, 0.1252, 0.1741], ["O", 0.0874, 0.2751, 0.4103], ["O", 0.795, 0.5539, 0.0749], ["O", 0.7629, 0.6583, 0.2774], ["Zr", 0.915, 0.5992, 0.2095], ["O", 0.4063, 0.9844, 0.7253], ["La", 0.2549, 0.0255, 0.1233], ["O", 0.1194, 0.0242, 0.9481], ["La", 0.9779, 0.1722, 0.8798], ["O", 0.7968, 0.27, 0.7272], ["O", 0.944, 0.8967, 0.3412], ["O", 0.3023, 0.8498, 0.972], ["O", 0.4858, 0.5436, 0.662], ["O", 0.2808, 0.1418, 0.5167], ["La", 0.8657, 0.8833, 0.7881], ["La", 0.5363, 0.9521, 0.2629], ["Zr", 0.3392, 0.5969, 0.5787], ["La", 0.5855, 0.9086, 0.581], ["O", 0.5072, 0.6698, 0.9361], ["La", 0.1193, 0.3911, 0.0975], ["O", 0.1971, 0.7081, 0.537], ["O", 0.0365, 0.3784, 0.91], ["O", 0.4414, 0.755, 0.5526], ["O", 0.6068, 0.1449, 0.9814], ["La", 0.5622, 0.2284, 0.3576], ["O", 0.1016, 0.9068, 0.1676], ["La", 0.8411, 0.7778, 0.4637], ["O", 0.7012, 0.2291, 0.5027]]}, "structure_after_r2scan": {"lattice_angstrom": [[11.96, 0.341, 0.28], [0.341, 11.63, 0.014], [0.28, 0.014, 11.34]], "sites_fractional": [["O", 0.0176, 0.2881, 0.6938], ["Zr", 0.7894, 0.119, 0.6056], ["O", 0.7407, 0.9736, 0.1746], ["O", 0.9182, 0.7785, 0.1224], ["La", 0.6507, 0.4499, 0.144], ["Zr", 0.893, 0.4068, 0.6717], ["O", 0.9132, 0.1378, 0.4845], ["La", 0.5356, 0.9799, 0.8894], ["O", 0.2309, 0.2263, 0.1606], ["O", 0.448, 0.3833, 0.2073], ["La", 0.7254, 0.7646, 0.0972], ["O", 0.2898, 0.3873, 0.9445], ["O", 0.9179, 0.0718, 0.7217], ["O", 0.8007, 0.2416, 0.9407], ["O", 0.2454, 0.4445, 0.5567], ["La", 0.2845, 0.2717, 0.3661], ["La", 0.1288, 0.7605, 0.0192], ["La", 0.123, 0.8061, 0.3528], ["O", 0.9672, 0.4337, 0.2522], ["La", 0.6495, 0.6593, 0.7742], ["O", 0.632, 0.8382, 0.3858], ["O", 0.774, 0.9483, 0.5842], ["Zr", 0.6543, 0.2562, 0.8453], ["La", 0.8805, 0.2689, 0.3411], ["O", 0.8762, 0.4243, 0.5044], ["O", 0.7145, 0.2549, 0.1961], ["O", 0.2505, 0.5957, 0.7449], ["O", 0.5496, 0.8658, 0.0661], ["O", 0.0467, 0.5854, 0.0755], ["Zr", 0.4188, 0.7548, 0.0704], ["Zr", 0.9266, 0.9483, 0.18], ["O", 0.5189, 0.323, 0.7507], ["La", 0.0749, 0.4795, 0.4478], ["O", 0.2915, 0.6435, 0.1138], ["O", 0.4341, 0.1303, 0.2259], ["O", 0.3582, 0.0806, 0.955], ["O", 0.9687, 0.7786, 0.622], ["O", 0.1601, 0.9597, 0.4461], ["O", 0.7865, 0.7227, 0.9035], ["Zr", 0.2502, 1.0, 0.8389], ["La", 0.3119, 0.908, 0.5512], ["La", 0.9212, 0.5669, 0.9095], ["La", 0.0861, 0.1253, 0.5643], ["O", 0.3926, 0.5753, 0.3998], ["O", 0.3627, 0.8643, 0.2228], ["O", 0.652, 0.857, 0.7779], ["Zr", 0.3654, 0.5357, 0.2375], ["O", 0.1876, 0.874, 0.7252], ["La", 0.1693, 0.3901, 0.7593], ["La", 0.4263, 0.496, 0.8551], ["O", 0.2021, 0.1472, 0.7608], ["O", 0.7826, 0.5032, 0.7775], ["O", 0.8635, 0.0035, 0.9699], ["O", 0.5693, 0.3795, 0.9677], ["O", 0.0265, 0.7365, 0.8559], ["O", 0.6362, 0.44, 0.3609], ["O", 0.6331, 0.1094, 0.7397], ["La", 0.4172, 0.2493, 0.0499], ["La", 0.6242, 0.3992, 0.5681], ["O", 0.6887, 0.6839, 0.5722], ["O", 0.0214, 0.5277, 0.6927], ["O", 0.5011, 0.0438, 0.4728], ["La", 0.5815, 0.6482, 0.4008], ["O", 0.2186, 0.4633, 0.2825], ["O", 0.5157, 0.6291, 0.1853], ["Zr", 0.7632, 0.1259, 0.0736], ["O", 0.4662, 0.3082, 0.4955], ["La", 0.4249, 0.175, 0.6398], ["Zr", 0.1077, 0.7187, 0.6938], ["O", 0.9975, 0.6536, 0.3604], ["O", 0.9167, 0.1267, 0.1661], ["O", 0.0925, 0.2797, 0.416], ["O", 0.805, 0.5544, 0.0835], ["O", 0.7711, 0.663, 0.289], ["Zr", 0.9202, 0.5982, 0.2127], ["O", 0.4067, 0.9793, 0.7244], ["La", 0.25, 0.0245, 0.1334], ["O", 0.1237, 0.019, 0.9589], ["La", 0.9885, 0.1635, 0.8847], ["O", 0.7646, 0.2869, 0.6968], ["O", 0.9383, 0.9024, 0.3432], ["O", 0.3086, 0.854, 0.9746], ["O", 0.4851, 0.5434, 0.6545], ["O", 0.2804, 0.1445, 0.5197], ["La", 0.8597, 0.8851, 0.7895], ["La", 0.5284, 0.954, 0.2664], ["Zr", 0.3377, 0.591, 0.5752], ["La", 0.5875, 0.8993, 0.5841], ["O", 0.4967, 0.6627, 0.9292], ["La", 0.1287, 0.3932, 0.1004], ["O", 0.2028, 0.708, 0.5314], ["O", 0.038, 0.3717, 0.9231], ["O", 0.4363, 0.7535, 0.5437], ["O", 0.6066, 0.1398, 0.9859], ["La", 0.5683, 0.2295, 0.3423], ["O", 0.1008, 0.9017, 0.1688], ["La", 0.8364, 0.7751, 0.4617], ["O", 0.704, 0.2182, 0.4801]]}, "run_times": ["r²SCAN and HSE06 on the channel's crystal in our DFT code (8 atoms): 120 s on 16 vCPUs (Intel Xeon).", "melt, quench and vibrations of the glass with PET-MAD, 6 runs (98 atoms): 1,840 to 1,894 s each on 4 vCPUs (AMD EPYC).", "r²SCAN relaxation of the glass in our DFT code, 6 runs (98 atoms): 285 to 915 s each on 16 vCPUs (AMD EPYC, Intel Xeon).", "levels of the glass in our DFT code, once with HSE06 and twice with dielectric-dependent PBE0, 6 runs (98 atoms): 290 to 583 s each on 16 vCPUs (AMD EPYC).", "melt and quench of the insulator on the channel with PET-MAD, 10 runs (210 atoms): 434 to 1,147 s each on 16 vCPUs (AMD EPYC, Intel Xeon).", "r²SCAN relaxation of the stack in our DFT code, 10 runs (210 atoms): 219 to 472 s each on 16 vCPUs (AMD EPYC, Intel Xeon)."]}